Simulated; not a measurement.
{"formula": "Y2PtAgAl4", "space_group": "Amm2", "property": "relaxed structure and formation energy", "method": {"name": "r²SCAN", "program": "dft", "known_error": "On alloys and other crystals with few anions or none in our tests, it missed measured formation enthalpies by 0.05 eV per atom and volumes by 1.5% on average. Its competing phases and elements may have used any of our builds. Put on one zero, their energies agreed within 0.13 meV per atom in nine of ten, but about one magnetic run in fifty ended in another state."}, "notes": ["A learned potential took the relaxation's first steps, and DFT finished it. No distortion of lower symmetry was looked for, except any that an order of spins or orbitals brings, so the crystal may be unstable against one.", "The values with spin–orbit coupling rest on a further run, with no atom moved. All the others leave it out.", "The hull is built from a list of measured and predicted phases of these elements, in the same method. Most of those were relaxed by a learned potential and then loosely by DFT, which in a few left the potential's cell as it was.", "In our tests the cohesive energies of 22 transition metals missed by 0.4 eV per atom on average, and a compound carries its elements' errors in proportion.", "The states at the Fermi level are averaged over about 0.1 eV.", "A label such as Y1 counts that element's sites, in the structure's order.", "The formation energy is relative to hcp Y (ferromagnetic in r²SCAN, unlike the real metal; the moments lower that metal by about 40 meV per Y atom), fcc Pt, fcc Ag and fcc Al.", "Our list of phases has no other structure of this formula, so none was compared."], "structure": {"cell": {"a": 6.828, "b": 4.364, "c": 10.29}, "sites": [["Y", "2a", 0, 0, 0], ["Y", "2b", 0.5, 0, 0.1523], ["Pt", "2a", 0, 0, 0.2831], ["Ag", "2b", 0.5, 0, 0.8678], ["Al", "4c", 0.192, 0, 0.7123], ["Al", "4c", 0.2986, 0, 0.4388]], "relaxed_in": "r²SCAN", "before_relaxation": {"source": "a calculated one from the Open Quantum Materials Database", "space_group": "Amm2", "cell": {"a": 6.82, "b": 4.394, "c": 10.302}, "sites": [["Y", "2a", 0, 0, 0], ["Y", "2b", 0.5, 0, 0.154], ["Pt", "2a", 0, 0, 0.2835], ["Ag", "2b", 0.5, 0, 0.8687], ["Al", "4c", 0.1929, 0, 0.7104], ["Al", "4c", 0.2973, 0, 0.443]]}}, "values": {"formation_energy_eV_per_atom": -0.751, "energy_above_hull_meV_per_atom": 28, "cohesive_energy_eV_per_atom": 4.65, "band_gap_eV": 0.0, "states_at_fermi_level_per_eV_per_atom": 0.26, "unenhanced_sommerfeld_coefficient_mJ_per_K2_per_mol_of_atoms": 0.61, "density_g_per_cm3": 6.38, "volume_Å3_per_atom": 19.16, "magnetic_order": "none", "formation_energy_with_spin_orbit_eV_per_atom": -0.749, "band_gap_with_spin_orbit_eV": 0.0, "states_at_fermi_level_with_spin_orbit_per_eV_per_atom": 0.26, "dimensions_of_bonding": 3, "is_polar": true, "nearest_neighbours_Å": {"Pt–Al": 2.59, "Al–Al": 2.62, "Ag–Al": 2.64, "Y–Pt": 2.91, "Y–Ag": 2.93}, "neighbours": {"Y1": "3 Pt (1 at 2.91 and 2 at 3.12 Å), 10 Al (4 at 3.05, 2 at 3.24 and 4 at 3.35 Å), 2 Ag at 3.68 Å and 2 Y at 3.76 Å", "Y2": "3 Ag (1 at 2.93 and 2 at 3.11 Å), 10 Al (4 at 3.09, 2 at 3.25 and 4 at 3.39 Å), 2 Pt at 3.67 Å and 2 Y at 3.76 Å", "Pt": "6 Al (2 at 2.59 and 4 at 2.65 Å) and 3 Y (1 at 2.91 and 2 at 3.12 Å)", "Ag": "6 Al (2 at 2.64 and 4 at 2.68 Å) and 3 Y (1 at 2.93 and 2 at 3.11 Å)", "Al1": "2 Al at 2.62 and 2.91 Å, 1 Ag at 2.64 Å, 2 Pt at 2.65 Å and 5 Y (2 at 3.09, 1 at 3.24 and 2 at 3.35 Å) [2 more Al at 3.27 Å]", "Al2": "1 Pt at 2.59 Å, 2 Ag at 2.68 Å, 2 Al at 2.75 and 2.91 Å and 5 Y (2 at 3.05, 1 at 3.25 and 2 at 3.39 Å) [2 more Al at 3.27 Å]"}, "lowest_mixture_of_other_formulas": [{"formula": "YPtAl2", "space_group": "Cmcm", "share_of_atoms": 0.5, "formation_energy_eV_per_atom": -1.08, "structure_is_by_analogy": true}, {"formula": "Y3Ag2Al7", "space_group": "R-3m", "share_of_atoms": 0.25, "formation_energy_eV_per_atom": -0.5, "structure_is_by_analogy": true}, {"formula": "Y2Ag4Al3", "space_group": "C2/m", "share_of_atoms": 0.188, "formation_energy_eV_per_atom": -0.415, "structure_is_from": "our own calculations"}, {"formula": "YAl2", "space_group": "Fd-3m", "share_of_atoms": 0.062, "formation_energy_eV_per_atom": -0.581, "structure_is_from": "the Materials Project"}], "energy_above_that_mixture_meV_per_atom": 28}, "notes_on_the_results": {"notes": ["No lower state came from starting with parallel spins."]}, "run_times": {"relaxation_and_ground_state": ["The learned potential PET-MAD, first guess at the structure, which DFT may not use (8 atoms): 14 s on 4 vCPUs (AMD EPYC).", "r²SCAN single point, 5 runs (8 atoms): from 10 s (72 k-points, spin-polarised) to 20 s (240 k-points, spin-polarised, light settings) on 4 vCPUs (AMD EPYC), summing to 78 s.", "r²SCAN relaxation (8 atoms, 240 k-points, 6 steps): 10 s on 16 vCPUs (AMD EPYC).", "r²SCAN single point with band energies (8 atoms, 288 k-points, bands at 262 k-points): 12 s on 16 vCPUs (AMD EPYC).", "r²SCAN single point with density of states (8 atoms, 144 k-points, 1,152-point k-mesh for the density of states): 10 s on 16 vCPUs (AMD EPYC).", "r²SCAN+SOC single point with density of states (8 atoms, 144 k-points, 1,152-point k-mesh for the density of states): 27 s on 16 vCPUs (AMD EPYC).", "Together these used 22 vCPU-minutes."]}}